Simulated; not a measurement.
{"formula": "Ca3Cr2Ti3O12", "space_group": "Ia-3d", "property": "lattice thermal conductivity", "of": {"temperature_K": 300}, "method": {"name": "the phonons' Boltzmann equation with three-phonon, four-phonon and isotope scattering but none by spins, and wave-like tunnelling between branches, on forces from r²SCAN+U", "program": "The DFT code, phono3py 4.13 and FourPhonon 1.3, with our own scripts for the force constants", "known_error": "In our test of r²SCAN near 300 K on 44 crystals that are bonded in three dimensions, it lay typically 13% above single crystals' measured values and 50% above polycrystals', and one in ten was off by a factor of 2. None of those was a metal or a magnet, or held hydrogen."}, "notes": ["The crystal is taken as perfectly ordered, and any mixing of its elements on one kind of site, as in a solid solution, would usually lower the conductivity, and greatly if their masses differ widely.", "The conductivity is a mean over directions, for the perfect lattice as it is at 0 K, whether or not that survives to this temperature.", "The force constants were fitted to the forces in 18 randomly displaced supercells, with Born charges found by perturbation theory with PBEsol+U, on the crystal as relaxed in that, with a U of 2.8 eV on Cr.", "The strongest bonds set the cubic forces' share, which says little of a loosely held atom.", "The carriers' medians are weighted by the heat that each mode carries, and that of the free path needn't be the product of the other two. These medians follow whichever modes still carry the heat, so more scattering can raise them.", "Branches are counted from the lowest at each wavevector.", "The phonons' mesh has 125 wavevectors, and a listed mode's share of the heat is that of all its equivalent wavevectors together. The modes nearest Γ also stand for the longer waves that the mesh misses, so their shares, and those of the lowest frequencies, depend on the mesh.", "Tunnelling between branches is in the conductivity, and is left out of the shares of the heat and of the medians.", "The heat capacity and the diffusivity too are the vibrations' alone.", "Wavevectors q are in the reciprocal axes of the conventional cell.", "The remaining notes are on the crystal's structure and ground state.", "In our tests on oxides, the gap in r²SCAN with a U missed measured ones by 0.5 eV on average, and was about as often too wide as too narrow.", "r²SCAN+U can choose the wrong magnetic order, or give one to a crystal that really has none."], "caution": "The crystal's structure or ground state is in some doubt; see the notes after the results.", "values": {"conductivity_W_per_m_K": 5.1, "isotopically_pure_conductivity_W_per_m_K": 5.4, "conductivity_in_100_nm_grains_W_per_m_K": 3.6, "frequency_below_which_heat_is_carried_in_100_nm_grains_cm-1": {"50%": 82, "90%": 225}, "percent_of_heat_by_the_lowest_three_branches_in_100_nm_grains": 63, "lattice_thermal_diffusivity_mm2_per_s": 2.0, "isochoric_heat_capacity_MJ_per_m3_K": 2.57, "heat_carriers": {"median_free_path_nm": 40, "median_speed_km_per_s": 3.9, "median_lifetime_ps": 9.1, "percent_of_heat_capacity_that_carries_half_the_heat": 0.45}, "frequency_below_which_heat_is_carried_cm-1": {"50%": 59, "90%": 165}, "percent_of_heat_by_frequency_cm-1": {"0 to 50": 23, "50 to 100": 53, "100 to 150": 12, "150 to 200": 3, "200 to 250": 2, "250 to 300": 1, "over 300": 4}, "percent_of_heat_by_branch": {"1": 32, "2": 16, "3": 26, "4": 2, "5": 4, "6": 1, "7 to 240": 18}, "modes_that_carry_the_most_heat": [{"branch": 1, "at": "q = (1/5, 1/5, 0)", "equivalent_wavevectors": 12, "frequency_cm-1": 30, "speed_km_per_s": 4.0, "lifetime_ps": 50, "percent_of_heat": 14.4}, {"branch": 3, "at": "q = (1/5, 1/5, 0)", "equivalent_wavevectors": 12, "frequency_cm-1": 57, "speed_km_per_s": 7.3, "lifetime_ps": 14, "percent_of_heat": 13.8}, {"branch": 3, "at": "q = (2/5, 1/5, 1/5)", "equivalent_wavevectors": 24, "frequency_cm-1": 96, "speed_km_per_s": 6.6, "lifetime_ps": 6.0, "percent_of_heat": 7.0}, {"branch": 1, "at": "q = (2/5, 1/5, 1/5)", "equivalent_wavevectors": 24, "frequency_cm-1": 54, "speed_km_per_s": 4.1, "lifetime_ps": 13, "percent_of_heat": 6.1}, {"branch": 2, "at": "q = (2/5, 1/5, 1/5)", "equivalent_wavevectors": 24, "frequency_cm-1": 56, "speed_km_per_s": 4.1, "lifetime_ps": 9.5, "percent_of_heat": 4.4}, {"branch": 1, "at": "q = (3/5, 1/5, 0)", "equivalent_wavevectors": 24, "frequency_cm-1": 66, "speed_km_per_s": 3.7, "lifetime_ps": 13, "percent_of_heat": 4.3}, {"branch": 2, "at": "q = (2/5, 0, 0)", "equivalent_wavevectors": 6, "frequency_cm-1": 42, "speed_km_per_s": 3.9, "lifetime_ps": 27, "percent_of_heat": 3.1}, {"branch": 1, "at": "q = (2/5, 0, 0)", "equivalent_wavevectors": 6, "frequency_cm-1": 42, "speed_km_per_s": 3.9, "lifetime_ps": 27, "percent_of_heat": 3.1}], "heat_capacity_weighted_anharmonic_linewidth_percent_of_frequency": 1.6, "cubic_forces_at_classical_thermal_displacements_percent_of_harmonic": 15, "four_phonon_percent_of_heat_carrying_phonons_scattering": 4, "tunnelling_percent_of_conductivity": 21}, "structure": {"cell": {"a": 12.458}, "sites": [["Ca", "24c", 0.125, 0, 0.25], ["Cr", "16a", 0, 0, 0], ["Ti", "24d", 0.375, 0, 0.25], ["O", "96h", 0.0319, 0.0501, 0.649]], "relaxed_in": "r²SCAN+U (U = 1 eV on Cr and 1.4 eV on Ti)", "starting_structure": "a calculated one from the Materials Project"}, "ground_state": {"method": "r²SCAN+U", "program": "dft", "energy_above_hull_meV_per_atom": 21, "magnetic_order": "ferrimagnetic", "kind_of_order_is_decided_in_this_method": false}, "notes_on_the_results": {"notes": ["The forces are those of the ferrimagnetic state that was calculated, at 0 K. Its spins then have less symmetry than the crystal, so the fit averages the force constants over their domains, and misses the harmonic forces by 0.1%. Heat that the spins carry is left out, and so is their scattering of phonons. That scattering would lower the lattice's part, above all where the spins are disordered. In our test at 300 K, MnF₂, MnO and MnTe, and NiO and Fe₂O₃ with a U, came out at 0.7 to 1.4 times their measured conductivities, but Cr₂O₃ at 3.4 times.", "The conductivity would be 4% higher without four-phonon scattering, and 1% higher in the relaxation-time approximation.", "Our own correction for the longest sound waves, which phono3py's mesh samples poorly, gives 14% of the conductivity.", "The grains' walls are taken to scatter every phonon. The conductivity in grains includes 1.1 W/(m K) of tunnelling, which was calculated again with the walls' scattering added to the modes' widths.", "Tunnelling isn't calculated again for the mean values without four-phonon scattering and with one isotope of each element, but is held at 1.1 W/(m K).", "By the fitted force constants, the lowest optical mode at Γ is 114 cm⁻¹, with 37% of its kinetic energy on Ca, 34% on O, 16% on Cr and 13% on Ti; and the lowest mode of the waves that double the cell, at N, is 74 cm⁻¹, moving the atoms mostly across the wavevector, with 33% of its kinetic energy on O, 26% on Ti, 23% on Ca and 18% on Cr. A mode can be low because its atoms are heavy, so these shares needn't show which atom is held most loosely.", "A separate calculation of its harmonic spectrum, by frozen waves, found no imaginary mode at its own wavevectors.", "The remaining notes are on the crystal's structure and ground state.", "The magnetic order is undecided, since the lowest states are too close to rank with confidence.", "The gap depends on the order: in r²SCAN+U and on the same k-points, another state, with opposed spins and no net moment, has a gap that is 0.22 eV wider."]}, "run_times": {"this_property": ["Drawing of randomly displaced supercells: 4 s on 4 vCPUs (AMD EPYC).", "r²SCAN+U single point, 22 runs (spin-polarised): from 89 s (240 atoms, 2 k-points) to 5.5 min (400 atoms, 2 k-points) on 16 vCPUs (AMD EPYC), summing to 66 min.", "PBEsol+U single point, 2 runs (80 atoms, spin-polarised): 68 s (3×3×3 k-mesh) and 1.8 min (48 k-points) on 16 vCPUs (AMD EPYC).", "PBEsol+U relaxation (80 atoms, 3×3×3 k-mesh, spin-polarised, 8 steps): 2.0 min on 16 vCPUs (AMD EPYC).", "PBEsol+U single point with band energies, 2 runs (80 atoms, 48 k-points, spin-polarised): 1.8 min (bands at 18 k-points) and 2.6 min (bands at 37 k-points) on 16 vCPUs (AMD EPYC).", "PBEsol+U DFPT permittivity and Born charges with their ground state (80 atoms, 3×3×3 k-mesh, further k-points of its own for the field's response, spin-polarised): 11 min on 16 vCPUs (AMD EPYC).", "phono3py and FourPhonon, phonon Boltzmann transport with three-phonon scattering and randomly sampled four-phonon processes, after a fit of force constants to given forces (80 atoms, 125 three-phonon q-points): 12 min on 32 vCPUs (Intel Xeon).", "Together these used 30 vCPU-hours."]}}